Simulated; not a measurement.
{"formula": "RhPdCuIn", "space_group": "F-43m", "property": "Bader charges", "method": {"name": "r²SCAN, with Bader's analysis of the density", "program": "our DFT code", "known_error": "In our tests on over 100 crystals, our DFT code's and VASP's mean charges of an element differed by 0.01 e in the median, and by about 0.3 e at most, in perchlorates, where our DFT code's match a calculation with all the electrons."}, "notes": ["A Bader charge is not an oxidation state: in a salt it's usually smaller, and in an alloy it also counts how the atoms share the space.", "Our own script averages the atoms' charges, and gives any maximum of the density on a bond between two like atoms of a non-metal or metalloid to those atoms.", "Electrons between the atoms, as in an electride, count as an atom's unless the density has a maximum there."], "values": {"mean_charges_e": {"Rh": -0.49, "Pd": -0.44, "Cu": 0.18, "In": 0.74}, "mean_basin_volumes_Å3": {"Rh": 17.1, "Pd": 16.6, "Cu": 11.7, "In": 14.2}}, "structure": {"cell": {"a": 6.199}, "sites": [["Rh", "4a", 0, 0, 0], ["Pd", "4b", 0.5, 0.5, 0.5], ["Cu", "4c", 0.25, 0.25, 0.25], ["In", "4d", 0.75, 0.75, 0.75]], "relaxed_in": "r²SCAN", "starting_structure": "a calculated one from the Alexandria database"}, "ground_state": {"method": "r²SCAN", "program": "our DFT code", "energy_above_hull_meV_per_atom": 7, "magnetic_order": "none"}, "run_times": {"this_property": ["Our DFT code, r²SCAN single point with Bader charges (4 atoms, 15×15×15 k-mesh): 12 s on 4 vCPUs (AMD EPYC)."]}}